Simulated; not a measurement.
{"formula": "LiPbInCl6", "space_group": "P-31c", "property": "spin–orbit splittings at the band edges", "method": {"name": "r²SCAN with spin–orbit coupling", "program": "dft", "known_error": "In our tests on 11 semiconductors with no atom heavier than tellurium, r²SCAN's split-off energies were typically 5% under the measured ones (in Carrier and Wei, arXiv:cond-mat/0403409), while its gaps are usually too narrow, and its spin splittings have had only one test against measurement (Sakano et al., arXiv:1205.3005)."}, "notes": ["The bands, and so the gap, were made self-consistent with spin–orbit coupling, with no atom moved.", "The crystal has an inversion, which with time reversal keeps every level twofold, so no band's spins are split.", "Coordinates of k are in the reciprocal axes of the conventional cell.", "The remaining notes are on the crystal's structure and ground state.", "Without spin–orbit coupling, the gap in r²SCAN+rVV10 of a halide of Tl or Pb is typically about 10% too narrow.", "With spin–orbit coupling a gap in r²SCAN+rVV10 is usually too narrow, so it needn't be nearer the real one than the gap without."], "values": {"r²SCAN_gap_without_the_coupling_eV": 3.53, "r²SCAN_gap_with_the_coupling_eV": 3.23, "valence_top_at": "near k = (0.33, 0.33, 0.33)", "conduction_bottom_at": "near k = (0.33, 0.33, 0.46)", "valence_spin_splitting_meV": 0, "valence_spin_splitting_coefficient_α_eV_Å": 0, "conduction_spin_splitting_meV": 0, "conduction_spin_splitting_coefficient_α_eV_Å": 0}, "structure": {"cell": {"a": 6.535, "c": 12.336}, "sites": [["Li", "2c", "1/3", "2/3", 0.25], ["Pb", "2b", 0, 0, 0], ["In", "2d", "2/3", "1/3", 0.25], ["Cl", "12i", 0.0016, 0.3643, 0.6337]], "relaxed_in": "r²SCAN+rVV10", "starting_structure": "a calculated one from the Alexandria database"}, "ground_state": {"method": "r²SCAN+rVV10", "program": "dft", "energy_above_hull_meV_per_atom": 20, "magnetic_order": "none"}, "notes_on_the_results": {"notes": ["Without the coupling, neither edge is a threefold level that lies clear of the other bands, so no split-off energy is given."]}, "run_times": {"this_property": ["r²SCAN single point, 2 runs (18 atoms): 15 s (32 k-points) and 26 s (108 k-points) on 4 vCPUs (Intel Xeon).", "r²SCAN single point with band energies, 2 runs (18 atoms, 32 k-points): 9 s (bands at 29 k-points) and 12 s (bands at 31 k-points) on 16 vCPUs (Intel Xeon).", "r²SCAN single point with band energies (18 atoms, 32 k-points, bands at 15 k-points): 26 s on 4 vCPUs (Intel Xeon).", "r²SCAN+SOC single point with band energies (18 atoms, 32 k-points, with a search for the band edges over many further k-points): 12 s on 16 vCPUs (Intel Xeon).", "Together these used 13 vCPU-minutes."]}}